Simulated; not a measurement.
{"formula": "Mo3Mn3C", "space_group": "Fd-3m", "property": "plasma frequency and Fermi velocity", "method": {"name": "r²SCAN", "program": "The DFT code and BoltzTraP2 26.3.1", "known_error": "In our tests on 28 metals, its plasma frequencies missed the measured ones by 13% in the median and were mostly too high, most of all in the magnets Fe and FeSn, at 1.7 and 2.6 times the measured."}, "notes": ["BoltzTraP2 interpolated the bands from 145 irreducible k-points. The sums over the Fermi surface are at 300 K, without spin–orbit coupling. The plasma frequency is Drude's, unscreened. All electrons are taken to have one mean free path λ, which isn't calculated. Correlations that make electrons heavier are left out.", "These are the figures of the magnetic order that is given, and can change much with that order.", "The remaining notes are on the crystal's structure and ground state.", "r²SCAN can give a metal moments that are too large, or that the real one lacks, and can choose the wrong order.", "r²SCAN's large moments on Mn made several metals' volumes over 5% too large in our tests."], "structure": {"origin_choice": 2, "cell": {"a": 11.318}, "sites": [["Mo", "48f", 0.4372, 0.125, 0.125], ["Mn", "16c", 0, 0, 0], ["Mn", "32e", 0.2089, 0.2089, 0.2089], ["C", "16d", 0.5, 0.5, 0.5]], "relaxed_in": "r²SCAN", "starting_structure": "a calculated one from the Materials Project"}, "values": {"plasma_frequency_eV": 1.84, "rms_fermi_velocity_1e5_m_per_s": 1.84, "resistivity_times_mean_free_path_1e-16_ohm_m2": 30.3, "spin_polarisation_of_current_percent": -14}, "ground_state": {"method": "r²SCAN", "program": "dft", "energy_above_hull_meV_per_atom": 11, "magnetic_order": "ferrimagnetic"}, "notes_on_the_results": {"notes": ["The mean plasma frequency is 1.21 eV for the majority spin and 1.39 eV for the minority spin, which add in squares. In these sums the two spins have 0.29 and 0.20 states per eV and atom, with root-mean-square velocities of 1.56 and 2.19 × 10⁵ m/s. With one relaxation time, the current's spin polarisation is 14%, in favour of the minority spin."]}, "run_times": {"this_property": ["r²SCAN single point with band energies, 10 runs (28 atoms, 6×6×6 k-mesh, spin-polarised): from 21 s (bands at 16 k-points) to 85 s (bands at 160 k-points) on 16 vCPUs (AMD EPYC), summing to 10 min.", "BoltzTraP2, band interpolation and Boltzmann transport, 4 runs (28 atoms, 29 bands): from 7 s (16 irreducible k-points) to 11 s (145 irreducible k-points) on 4 vCPUs (AMD EPYC), summing to 35 s.", "Together these used 2.8 vCPU-hours."]}}